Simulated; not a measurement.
{"formula": "LiCoO2", "space_group": "R-3m", "property": "dielectric response", "method": {"name": "r²SCAN+U (U = 2.3 eV on Co) perturbation theory, at 0 K", "program": "dft", "known_error": "In our tests against measurements, in r²SCAN without a U, electronic permittivities over 5, in transition metals' compounds, were typically 16% too high (12 crystals), and static ones under 20 in those compounds were 13% off (10, mostly measured at room temperature)."}, "notes": ["The indices and the reflectance, at normal incidence, hold well below the gap and above the vibrations, and the polarisability is by Clausius and Mossotti's relation. A single permittivity is a mean over directions, and the single index and the reflectance follow from the mean electronic permittivity. The principal indices are listed lowest first, and the birefringence is their spread.", "Tensors have x along a and y in the plane of a and b, and a Born tensor is that of the atom at its site's listed position, with a row for each direction of the field.", "The listed frequencies are harmonic, at Γ and transverse, with each degenerate set given once. Stability away from Γ wasn't calculated.", "The remaining notes are on the crystal's structure and ground state.", "In a compound of low-spin Fe, Co or Ni without moments, the gap in r²SCAN+U can be too wide as well as too narrow."], "caution": "Some of these results are doubtful; see the notes after them.", "values": {"static_permittivity": 12.3, "electronic_permittivity": 5.29, "ionic_permittivity": 6.96, "refractive_index": 2.3, "principal_refractive_indices": [1.916, 2.47, 2.47], "birefringence": 0.553, "reflectance_below_the_gap": 0.155, "electronic_polarisability_Å3_per_formula_unit": 4.47, "static_permittivity_tensor": [[13.8, 0, 0], [0, 13.8, 0], [0, 0, 9.07]], "electronic_permittivity_tensor": [[6.1, 0, 0], [0, 6.1, 0], [0, 0, 3.67]], "born_charges_e": [{"site": "Li", "mean": 1.31, "tensor": [[1.13, 0, 0], [0, 1.13, 0], [0, 0, 1.66]]}, {"site": "Co", "mean": 2.33, "tensor": [[2.98, 0, 0], [0, 2.98, 0], [0, 0, 1.02]]}, {"site": "O", "mean": -1.82, "tensor": [[-2.06, 0, 0], [0, -2.06, 0], [0, 0, -1.34]]}], "infrared_active_frequencies_cm-1": [248, 412, 559, 616], "permittivity_that_each_adds": [2.88, 1.68, 2.28, 0.11], "other_optical_frequencies_cm-1": [505, 613], "highest_polar_longitudinal_frequency_cm-1": 712}, "measured": ["Measured: highest zone-centre phonon 595 cm⁻¹ (rhombohedral layered, Raman spectroscopy)."], "structure": {"cell": {"a": 2.807, "c": 14.002}, "sites": [["Li", "3a", 0, 0, 0], ["Co", "3b", 0, 0, 0.5], ["O", "6c", 0, 0, 0.2398]], "relaxed_in": "r²SCAN+U (U = 2.3 eV on Co)", "starting_structure": "a measured one from the Crystallography Open Database"}, "ground_state": {"method": "r²SCAN+U", "program": "dft", "energy_above_hull_meV_per_atom": 0, "magnetic_order": "none"}, "notes_on_the_results": {"notes": ["The k-mesh may be coarse for the vibrations. It wasn't refined further, since a small error in their forces would change the static permittivity by under 4%.", "Of the 6.96 that the ions add to the mean permittivity, 2.88 comes from the vibration at 248 cm⁻¹ (kinetic energy 93% Li), 2.28 from that at 559 cm⁻¹ (66% O and 34% Co) and 1.68 from that at 412 cm⁻¹ (88% Li and 12% O). The polar vibrations' mean frequency, weighted by what each adds and taken over inverse squares, is 329 cm⁻¹.", "The lowest optical vibration's kinetic energy is 93% Li, and the highest one's 55% O and 39% Co.", "The structure's symmetry forbids piezoelectricity."]}, "run_times": {"this_property": ["r²SCAN+U DFPT Γ-point phonons, permittivity and Born charges with their ground state (4 atoms, 500 k-points, further k-points of its own for the field's response): 16 s on 4 vCPUs (AMD EPYC)."]}}